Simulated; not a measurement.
{"formula": "FeIr6Ga5", "space_group": "Immm", "property": "Bader charges", "method": {"name": "r²SCAN, with Bader's analysis of the density", "program": "our DFT code", "known_error": "In our tests on over 100 crystals, our DFT code's and VASP's mean charges of an element differed by 0.01 e in the median, and by about 0.3 e at most, in perchlorates, where our DFT code's match a calculation with all the electrons."}, "notes": ["A Bader charge is not an oxidation state: in a salt it's usually smaller, and in an alloy it also counts how the atoms share the space.", "Our own script averages the atoms' charges, and gives any maximum of the density on a bond between two like atoms of a non-metal or metalloid to those atoms.", "Electrons between the atoms, as in an electride, count as an atom's unless the density has a maximum there.", "The values leave out spin–orbit coupling.", "The remaining notes are on the crystal's structure and ground state.", "r²SCAN puts the magnetic metals Cr, Fe and Co too low in energy beside many of their compounds, so one that has been made can seem unstable, most of all where that element is among its competing phases.", "r²SCAN can give a metal moments that are too large, or that the real one lacks, and can choose the wrong order."], "structure": {"cell": {"a": 4.275, "b": 6.027, "c": 12.827}, "sites": [["Fe", "2a", 0, 0, 0], ["Ir", "4h", 0, 0.2478, 0.5], ["Ir", "8l", 0, 0.2514, 0.1676], ["Ga", "2d", 0.5, 0, 0.5], ["Ga", "4i", 0, 0, 0.3327], ["Ga", "4j", 0.5, 0, 0.1634]], "relaxed_in": "r²SCAN", "starting_structure": "a calculated one from the Alexandria database"}, "values": {"mean_charges_e": {"Fe": 0.88, "Ir": -0.88, "Ga": 0.89}, "mean_basin_volumes_Å3": {"Fe": 9.3, "Ir": 17.9, "Ga": 9.7}}, "ground_state": {"method": "r²SCAN", "program": "our DFT code", "energy_above_hull_meV_per_atom": 7, "magnetic_order": "ferromagnetic"}, "run_times": {"this_property": ["Our DFT code, r²SCAN single point with Bader charges (12 atoms, 512 k-points, spin-polarised): 49 s on 16 vCPUs (AMD EPYC)."]}}